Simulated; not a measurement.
{"formula": "Mg2SnS", "space_group": "R-3m", "property": "band gap", "method": {"name": "HSE06, without phonons or spin–orbit coupling, but for the values that name the coupling", "program": "dft", "known_error": "In our tests HSE06 closed several narrow gaps, of up to 0.3 eV, and an optical one of 0.75 eV. A zero can also be false where the real crystal has a lower symmetry."}, "notes": ["The calculation keeps the crystal's symmetry, so it could miss a gap that needs orbitals or charges to order, or atoms to pair."], "structure": {"cell": {"a": 3.613, "c": 22.304}, "sites": [["Mg", "6c", 0, 0, 0.2343], ["Sn", "3a", 0, 0, 0], ["S", "3b", 0, 0, 0.5]], "relaxed_in": "r²SCAN", "starting_structure": "a calculated one from the Alexandria database"}, "values": {"band_gap_eV": 0.0, "band_gap_with_spin_orbit_eV": 0.0}, "ground_state": {"method": "r²SCAN", "program": "dft", "energy_above_hull_meV_per_atom": 80, "band_gap_eV": 0.0, "band_gap_with_spin_orbit_eV": 0.0, "magnetic_order": "none"}, "notes_on_the_results": {"notes": ["When HSE06 is made self-consistent with spin–orbit coupling, there is still no gap."]}, "run_times": {"this_property": ["HSE06 single point with band energies (4 atoms, 256 k-points, bands at 6 k-points): 18 s on 16 vCPUs (AMD EPYC).", "r²SCAN+SOC single point with band energies (4 atoms, 432 k-points, with a search for the band edges over many further k-points): 10 s on 16 vCPUs (AMD EPYC).", "HSE06+SOC single point with band energies (4 atoms, 256 k-points, bands at 4 k-points): 1.9 min on 16 vCPUs (AMD EPYC).", "Together these used 38 vCPU-minutes."]}}